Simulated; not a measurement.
{"formula": "Cs2RbGaBi2", "space_group": "Ibam", "property": "spin–orbit splittings at the band edges", "method": {"name": "r²SCAN with spin–orbit coupling", "program": "dft", "known_error": "In our tests on 11 semiconductors with no atom heavier than tellurium, r²SCAN's split-off energies were typically 5% under the measured ones (in Carrier and Wei, arXiv:cond-mat/0403409), while its gaps are usually too narrow, and its spin splittings have had only one test against measurement (Sakano et al., arXiv:1205.3005)."}, "notes": ["The bands, and so the gap, were made self-consistent with spin–orbit coupling, with no atom moved.", "The crystal has an inversion, which with time reversal keeps every level twofold, so no band's spins are split.", "Coordinates of k are in the reciprocal axes of the conventional cell.", "The remaining notes are on the crystal's structure and ground state.", "The ground state's two gaps alone don't show whether spin–orbit coupling has inverted the bands.", "Without spin–orbit coupling, the gap in r²SCAN+rVV10 of a compound of Pb, Bi or Po can be far wider than the real one, as it is in PbTe and Bi₂Te₃.", "With spin–orbit coupling a gap in r²SCAN+rVV10 is usually too narrow, unless the bands are inverted, so it needn't be nearer the real one than the gap without."], "caution": "Some of these results are doubtful; see the notes after them.", "values": {"r²SCAN_gap_without_the_coupling_eV": 0.47, "r²SCAN_gap_with_the_coupling_eV": 0.16, "valence_top_at": "near k = (0, 0, 0.21)", "conduction_bottom_at": "Γ", "valence_spin_splitting_meV": 0, "valence_spin_splitting_coefficient_α_eV_Å": 0, "conduction_spin_splitting_meV": 0, "conduction_spin_splitting_coefficient_α_eV_Å": 0}, "structure": {"cell": {"a": 8.628, "b": 16.311, "c": 7.567}, "sites": [["Cs", "8j", 0.2276, 0.3317, 0], ["Rb", "4a", 0, 0, 0.25], ["Ga", "4b", 0.5, 0, 0.25], ["Bi", "8j", 0.1784, 0.5902, 0]], "relaxed_in": "r²SCAN+rVV10", "starting_structure": "a calculated one from the Alexandria database"}, "ground_state": {"method": "r²SCAN+rVV10", "program": "dft", "energy_above_hull_meV_per_atom": 22, "magnetic_order": "none"}, "notes_on_the_results": {"notes": ["In so narrow a gap the coupling may have inverted the bands, which this calculation doesn't check.", "Without the coupling, neither edge is a threefold level that lies clear of the other bands, so no split-off energy is given."]}, "run_times": {"this_property": ["r²SCAN single point, 2 runs (12 atoms): 7 s (16 k-points) and 17 s (75 k-points) on 4 vCPUs (Intel Xeon).", "r²SCAN single point with band energies (12 atoms, 48 k-points, bands at 63 k-points): 6 s on 16 vCPUs (AMD EPYC).", "r²SCAN single point with band energies (12 atoms, 48 k-points, bands at 11 k-points): 16 s on 4 vCPUs (Intel Xeon).", "r²SCAN+SOC single point with band energies (12 atoms, 32 k-points, with a search for the band edges over many further k-points): 32 s on 16 vCPUs (Intel Xeon).", "Together these used 13 vCPU-minutes."]}}